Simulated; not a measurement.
{"formula": "Sc2Ni3Ga5", "space_group": "Cmc2_1", "property": "Bader charges", "method": {"name": "r²SCAN, with Bader's analysis of the density", "program": "our DFT code", "known_error": "In our tests on over 100 crystals, our DFT code's and VASP's mean charges of an element differed by 0.01 e in the median, and by about 0.3 e at most, in perchlorates, where our DFT code's match a calculation with all the electrons."}, "notes": ["Sites are numbered by element in the order of the structure's list, and are given only where an element's atoms differ by 0.05 e or more.", "A Bader charge is not an oxidation state: in a salt it's usually smaller, and in an alloy it also counts how the atoms share the space.", "Our own script averages the atoms' charges, and gives any maximum of the density on a bond between two like atoms of a non-metal or metalloid to those atoms.", "Electrons between the atoms, as in an electride, count as an atom's unless the density has a maximum there."], "values": {"mean_charges_e": {"Sc": 1.55, "Ni": -0.84, "Ga": -0.12}, "charges_of_unlike_sites_e": {"Ni1": -0.85, "Ni2": -0.74, "Ni3": -0.92, "Ga1": -0.24, "Ga2": -0.03, "Ga3": -0.16, "Ga4": 0.15, "Ga5": -0.3}, "mean_basin_volumes_Å3": {"Sc": 11.0, "Ni": 15.6, "Ga": 16.0}}, "structure": {"cell": {"a": 4.046, "b": 23.497, "c": 6.267}, "sites": [["Sc", "4a", 0, 0.0178, 0], ["Sc", "4a", 0, 0.3269, 0.0336], ["Ni", "4a", 0, 0.1059, 0.7348], ["Ni", "4a", 0, 0.2747, 0.5464], ["Ni", "4a", 0, 0.4504, 0.7845], ["Ga", "4a", 0, 0.0999, 0.3452], ["Ga", "4a", 0, 0.2055, 0.8359], ["Ga", "4a", 0, 0.2113, 0.2481], ["Ga", "4a", 0, 0.3766, 0.5033], ["Ga", "4a", 0, 0.4493, 0.1812]], "relaxed_in": "r²SCAN", "starting_structure": "a calculated one from the Alexandria database"}, "ground_state": {"method": "r²SCAN", "program": "our DFT code", "energy_above_hull_meV_per_atom": 50, "magnetic_order": "none"}, "run_times": {"this_property": ["Our DFT code, r²SCAN single point with Bader charges (20 atoms, 336 k-points): 56 s on 16 vCPUs (AMD EPYC)."]}}